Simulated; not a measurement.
{"formula": "C6H8CdN10O2", "space_group": "Fdd2", "property": "phonon spectrum", "method": {"name": "harmonic phonons by finite displacements in r²SCAN+rVV10", "program": "The DFT code for the forces and phonopy 4.13 for the interpolation, with our own scripts for the force constants and sums", "known_error": "In our tests of r²SCAN on insulators without moments, the highest optical frequency at Γ, without any longitudinal shift, was typically 1.3% from the measured one (91 crystals) and the entropy at 298 K 1.2% (62), with nine in ten within about 6 and 4%, but one soft polar mode was 30% too low."}, "notes": ["The force constants are from frozen waves at 5 distinct wavevectors, on a superlattice that is at least 14 Å across.", "The LO–TO splitting is from Born charges and ε∞ found by perturbation theory with r²SCAN.", "The optical frequencies at Γ are without the shift of the longitudinal modes.", "The sums over the modes are given whether or not the crystal survives to each temperature, and leave out anharmonicity and thermal expansion.", "An instability between the calculated wavevectors could be missed, as could a weak one to a uniform strain.", "The Debye temperature is that of a Debye spectrum with the same mean frequency, and can lie far from the usual one, which rests on the sound waves.", "The dispersion's lines are in the reciprocal axes of the conventional cell, and run from Γ up to the wave that doubles the primitive cell. A point with * is interpolated, which is least sure for the lowest branches, and can make a real mode imaginary. At ζ = 0 the longitudinal modes have their shift for that direction. Only the lowest and the highest modes are listed, and … stands for the rest.", "Wavevectors q are in the reciprocal axes of the conventional cell. After ≡ comes the shortest equivalent one.", "The remaining notes are on the crystal's structure and ground state.", "The gap in r²SCAN+rVV10 is typically 20 to 30% too narrow, by our tests."], "caution": "Some of these results are doubtful; see the notes after them.", "structure": {"cell": {"a": 16.035, "b": 19.308, "c": 7.395}, "sites": [["Cd", "8a", 0, 0, 0.0002], ["C", "16b", 0.0366, 0.1427, 0.7757], ["C", "16b", 0.1039, 0.3611, 0.4036], ["C", "16b", 0.1019, 0.1931, 0.7161], ["O", "16b", 0.0487, 0.0796, 0.7772], ["N", "16b", 0.0226, 0.1285, 0.2523], ["N", "16b", 0.0359, 0.3275, 0.3334], ["N", "16b", 0.0642, 0.1854, 0.2701], ["N", "16b", 0.0724, 0.0799, 0.1791], ["N", "16b", 0.1074, 0.4267, 0.4586], ["H", "16b", 0.0418, 0.2743, 0.318], ["H", "16b", 0.0749, 0.2402, 0.6603], ["H", "16b", 0.1111, 0.4583, 0.0842], ["H", "16b", 0.1435, 0.1682, 0.62]], "relaxed_in": "r²SCAN+rVV10", "starting_structure": "a measured one from the Crystallography Open Database"}, "values": {"has_imaginary_modes": null, "highest_frequency_cm-1": 3157, "optical_frequencies_at_gamma_cm-1": [42, 46, 56, 58, 63, 74, 86, 86, 91, 101, 103, 107, 109, 113, 120, 122, 122, 124, 129, 130, 133, 133, 138, 141, 147, 148, 152, 159, 164, 164, 166, 180, 186, 191, 202, 210, 214, 221, 232, 233, 236, 249, 249, 365, 365, 367, 371, 395, 396, 396, 398, 418, 421, 429, 429, 588, 588, 588, 589, 623, 623, 624, 624, 729, 730, 731, 732, 760, 761, 762, 763, 826, 827, 836, 836, 913, 913, 923, 924, 975, 976, 976, 977, 1030, 1030, 1030, 1031, 1038, 1038, 1038, 1039, 1048, 1048, 1051, 1052, 1113, 1117, 1118, 1118, 1140, 1141, 1141, 1143, 1164, 1164, 1168, 1168, 1291, 1296, 1296, 1298, 1304, 1305, 1305, 1306, 1379, 1384, 1385, 1387, 1397, 1399, 1400, 1403, 1446, 1448, 1449, 1450, 1470, 1470, 1471, 1474, 1536, 1539, 1539, 1542, 1603, 1614, 1622, 1625, 1692, 1694, 1695, 1708, 3021, 3021, 3024, 3024, 3024, 3027, 3043, 3068, 3101, 3101, 3101, 3102, 3156, 3156, 3156, 3156], "highest_longitudinal_frequency_at_gamma_cm-1": 3157, "frequencies_at_zone_boundary_cm-1": {"q = (0, 1, 0)": [23, 23, 45, 45, 55, 55, 60, 60, 88, 88, 96, 96, 103, 103, 109, 109, 114, 114, 121, 121, 124, 124, 130, 130, 136, 136, 144, 144, 148, 148, 156, 156, 175, 175, 177, 177, 200, 200, 217, 217, 222, 222, 235, 235, 250, 250, 366, 366, 368, 368, 396, 396, 397, 397, 419, 419, 432, 432, 588, 588, 589, 589, 623, 623, 623, 623, 730, 730, 731, 731, 761, 761, 763, 763, 832, 832, 834, 834, 913, 913, 924, 924, 975, 975, 978, 978, 1030, 1030, 1031, 1031, 1038, 1038, 1039, 1039, 1050, 1050, 1050, 1050, 1115, 1115, 1118, 1118, 1141, 1141, 1143, 1143, 1166, 1166, 1167, 1167, 1293, 1293, 1297, 1297, 1304, 1304, 1306, 1306, 1382, 1382, 1385, 1385, 1397, 1397, 1402, 1402, 1447, 1447, 1451, 1451, 1470, 1470, 1472, 1472, 1536, 1536, 1543, 1543, 1608, 1608, 1627, 1627, 1693, 1693, 1707, 1707, 3023, 3023, 3024, 3024, 3032, 3032, 3073, 3073, 3101, 3101, 3102, 3102, 3156, 3156, 3156, 3156], "q = (1, 0, 0)": [23, 23, 46, 46, 51, 51, 67, 67, 78, 78, 87, 87, 105, 105, 109, 109, 117, 117, 120, 120, 128, 128, 131, 131, 143, 143, 146, 146, 150, 150, 157, 157, 174, 174, 180, 180, 196, 196, 202, 202, 236, 236, 241, 241, 250, 250, 364, 364, 368, 368, 391, 391, 393, 393, 422, 422, 427, 427, 588, 588, 590, 590, 622, 622, 624, 624, 730, 730, 732, 732, 761, 761, 762, 762, 827, 827, 837, 837, 913, 913, 924, 924, 975, 975, 978, 978, 1029, 1029, 1030, 1030, 1038, 1038, 1039, 1039, 1049, 1049, 1053, 1053, 1116, 1116, 1119, 1119, 1140, 1140, 1141, 1141, 1165, 1165, 1168, 1168, 1293, 1293, 1298, 1298, 1306, 1306, 1310, 1310, 1381, 1381, 1388, 1388, 1399, 1399, 1400, 1400, 1447, 1447, 1449, 1449, 1470, 1470, 1473, 1473, 1537, 1537, 1548, 1548, 1618, 1618, 1624, 1624, 1691, 1691, 1703, 1703, 3022, 3022, 3023, 3023, 3025, 3025, 3053, 3053, 3101, 3101, 3102, 3102, 3156, 3156, 3157, 3157], "q = (0, 0, 1) ≡ (1, 1, 0)": [30, 30, 32, 32, 57, 57, 73, 73, 89, 89, 94, 94, 103, 103, 104, 104, 118, 118, 119, 119, 124, 124, 133, 133, 141, 141, 147, 147, 149, 149, 161, 161, 168, 168, 184, 184, 198, 198, 206, 206, 226, 226, 245, 245, 247, 247, 366, 366, 367, 367, 391, 391, 392, 392, 424, 424, 425, 425, 588, 588, 590, 590, 622, 622, 623, 623, 730, 730, 731, 731, 762, 762, 762, 762, 833, 833, 833, 833, 913, 913, 925, 925, 975, 975, 978, 978, 1029, 1029, 1030, 1030, 1037, 1037, 1040, 1040, 1051, 1051, 1051, 1051, 1117, 1117, 1118, 1118, 1141, 1141, 1141, 1141, 1166, 1166, 1167, 1167, 1294, 1294, 1297, 1297, 1307, 1307, 1308, 1308, 1382, 1382, 1387, 1387, 1398, 1398, 1400, 1400, 1447, 1447, 1449, 1449, 1470, 1470, 1472, 1472, 1539, 1539, 1545, 1545, 1614, 1614, 1624, 1624, 1695, 1695, 1702, 1702, 3023, 3023, 3023, 3023, 3035, 3035, 3050, 3050, 3101, 3101, 3102, 3102, 3156, 3156, 3156, 3156], "q = (1/2, 1/2, 1/2)": [30, 36, 39, 48, 50, 58, 70, 74, 77, 87, 94, 94, 99, 100, 103, 104, 110, 113, 116, 118, 124, 128, 133, 138, 140, 144, 146, 151, 153, 157, 162, 163, 166, 174, 175, 180, 193, 195, 205, 214, 221, 232, 238, 241, 247, 249, 363, 367, 367, 369, 391, 392, 396, 397, 419, 424, 425, 430, 588, 588, 589, 589, 622, 623, 624, 624, 730, 731, 731, 732, 761, 762, 762, 763, 827, 832, 833, 837, 919, 919, 921, 922, 975, 975, 976, 978, 1028, 1030, 1030, 1030, 1038, 1038, 1039, 1040, 1048, 1050, 1051, 1052, 1115, 1116, 1118, 1119, 1140, 1141, 1142, 1142, 1164, 1166, 1167, 1168, 1292, 1295, 1295, 1298, 1305, 1306, 1306, 1309, 1382, 1383, 1385, 1385, 1397, 1399, 1400, 1403, 1447, 1448, 1449, 1449, 1470, 1471, 1472, 1472, 1536, 1538, 1541, 1544, 1610, 1617, 1619, 1622, 1692, 1695, 1698, 1704, 3022, 3023, 3023, 3024, 3026, 3041, 3042, 3053, 3101, 3101, 3102, 3102, 3156, 3156, 3156, 3156]}, "dispersion_cm-1": {"(ζ, 0, 0)": {"ζ = 0": [0, 0, 0, 42, 46, 56, 58, 63, 74, 86, 86, 91, 101, 103, 107, 110, 113, "…", 3102, 3156, 3156, 3156, 3157], "ζ = 1/2*": [12, 24, 37, 42, 49, 54, 57, 66, 75, 80, 86, 90, 102, 107, 108, "…", 3101, 3101, 3102, 3156, 3156, 3156, 3157], "ζ = 1": [23, 23, 46, 46, 51, 51, 67, 67, 78, 78, 87, 87, 105, 105, 109, 109, 117, 117, 120, 120, 128, 128, 131, 131, 143, 143, 146, 146, 150, 150, "…", 3053, 3053, 3101, 3101, 3102, 3102, 3156, 3156, 3157, 3157]}, "(0, ζ, 0)": {"ζ = 0": [0, 0, 0, 42, 46, 56, 58, 63, 74, 86, 86, 93, 101, 103, 107, 109, 120, 120, "…", 3101, 3101, 3102, 3156, 3156, 3156, 3156], "ζ = 1/2*": [15, 22, 37, 45, 47, 55, 60, 68, 76, 79, 89, 96, 102, 106, 106, 109, "…", 3101, 3102, 3156, 3156, 3156, 3156], "ζ = 1": [23, 23, 45, 45, 55, 55, 60, 60, 88, 88, 96, 96, 103, 103, 109, 109, 114, 114, 121, 121, 124, 124, 130, 130, 136, 136, 144, 144, 148, 148, "…", 3073, 3073, 3101, 3101, 3102, 3102, 3156, 3156, 3156, 3156]}, "(0, 0, ζ)": {"ζ = 0": [0, 0, 0, 42, 46, 56, 58, 64, 74, 86, 87, 91, 101, 103, 108, 109, 113, "…", 3101, 3101, 3102, 3156, 3156, 3156, 3156], "ζ = 1/2*": [26, 38, 38, 43, 54, 60, 68, 69, 84, 88, 89, 90, 99, 100, 101, "…", 3101, 3101, 3101, 3156, 3156, 3156, 3156], "ζ = 1": [30, 30, 32, 32, 57, 57, 73, 73, 89, 89, 94, 94, 103, 103, 104, 104, 118, 118, 119, 119, 124, 124, 133, 133, 141, 141, 147, 147, 149, 149, "…", 3050, 3050, 3101, 3101, 3101, 3101, 3156, 3156, 3156, 3156]}}, "density_of_states": {"bin_width_cm-1": 200, "percent_of_modes": [23, 10, 5, 7, 7, 15, 9, 8, 5, 0, 0, 0, 0, 0, 0, 10]}, "mean_frequency_cm-1": 993, "mean_frequency_by_element_cm-1": {"Cd": 121, "C": 889, "O": 490, "N": 725, "H": 1641}, "debye_temperature_of_the_mean_frequency_K": 1905, "widest_gap_cm-1": 1313, "branch_groups": [{"branches": 46, "range_cm-1": [0, 259], "kinetic_energy_percent": {"N": 41, "C": 19, "O": 14, "H": 13, "Cd": 13}}, {"branches": 4, "range_cm-1": [363, 371], "kinetic_energy_percent": {"N": 59, "C": 26}}, {"branches": 4, "range_cm-1": [391, 398], "kinetic_energy_percent": {"C": 36, "N": 26, "O": 20, "H": 18}}, {"branches": 4, "range_cm-1": [418, 432], "kinetic_energy_percent": {"N": 55, "C": 26, "O": 15}}, {"branches": 4, "range_cm-1": [588, 590], "kinetic_energy_percent": {"C": 44, "H": 25, "O": 16, "N": 15}}, {"branches": 4, "range_cm-1": [622, 626], "kinetic_energy_percent": {"C": 43, "H": 21, "O": 19, "N": 17}}, {"branches": 4, "range_cm-1": [729, 732], "kinetic_energy_percent": {"N": 97}}, {"branches": 4, "range_cm-1": [760, 763], "kinetic_energy_percent": {"C": 56, "N": 42}}, {"branches": 4, "range_cm-1": [826, 841], "kinetic_energy_percent": {"N": 68, "C": 18, "H": 11}}, {"branches": 4, "range_cm-1": [913, 925], "kinetic_energy_percent": {"H": 93}}, {"branches": 4, "range_cm-1": [974, 979], "kinetic_energy_percent": {"N": 41, "C": 28, "O": 21, "H": 10}}, {"branches": 8, "range_cm-1": [1028, 1040], "kinetic_energy_percent": {"H": 52, "C": 34, "N": 10}}, {"branches": 4, "range_cm-1": [1048, 1053], "kinetic_energy_percent": {"N": 83, "C": 11}}, {"branches": 4, "range_cm-1": [1113, 1119], "kinetic_energy_percent": {"N": 96}}, {"branches": 4, "range_cm-1": [1140, 1143], "kinetic_energy_percent": {"N": 98}}, {"branches": 4, "range_cm-1": [1164, 1168], "kinetic_energy_percent": {"N": 93}}, {"branches": 8, "range_cm-1": [1291, 1314], "kinetic_energy_percent": {"N": 57, "C": 24, "H": 16}}, {"branches": 4, "range_cm-1": [1379, 1388], "kinetic_energy_percent": {"H": 70, "C": 24}}, {"branches": 4, "range_cm-1": [1396, 1403], "kinetic_energy_percent": {"C": 52, "N": 28, "H": 18}}, {"branches": 4, "range_cm-1": [1446, 1452], "kinetic_energy_percent": {"H": 91}}, {"branches": 4, "range_cm-1": [1470, 1474], "kinetic_energy_percent": {"H": 90}}, {"branches": 4, "range_cm-1": [1536, 1552], "kinetic_energy_percent": {"C": 73, "N": 21}}, {"branches": 4, "range_cm-1": [1603, 1632], "kinetic_energy_percent": {"H": 42, "C": 32, "N": 18}}, {"branches": 4, "range_cm-1": [1691, 1708], "kinetic_energy_percent": {"C": 49, "H": 24, "O": 18}}, {"branches": 8, "range_cm-1": [3021, 3078], "kinetic_energy_percent": {"H": 94}}, {"branches": 4, "range_cm-1": [3101, 3102], "kinetic_energy_percent": {"H": 92}}, {"branches": 4, "range_cm-1": [3156, 3157], "kinetic_energy_percent": {"H": 90}}], "zero_point_energy_meV_per_atom": 184.7, "vibrational_free_energy_meV_per_atom": {"50 K": 184, "100 K": 183, "200 K": 176, "298 K": 165, "600 K": 109, "1000 K": -3}, "vibrational_entropy_J_per_K_mol_atoms": {"50 K": 1.6, "100 K": 4.4, "200 K": 9.1, "298 K": 12.8, "600 K": 22.1, "1000 K": 31.5}, "isochoric_heat_capacity_J_per_K_mol_atoms": {"50 K": 2.7, "100 K": 5.3, "200 K": 8.2, "298 K": 10.5, "600 K": 16.4, "1000 K": 20.2}, "isochoric_specific_heat_at_298_K_J_per_g_K": 0.779, "mean_on_site_force_constant_N_per_m": {"Cd": 136, "C": 857, "O": 448, "N": 641, "H": 226}, "rms_displacement_along_one_axis_at_298_K_Å": null, "rms_displacement_along_one_axis_at_0_K_Å": null, "rms_displacement_by_axis_at_298_K_Å": null}, "ground_state": {"method": "r²SCAN+rVV10", "program": "dft", "energy_above_hull_meV_per_atom": 204, "magnetic_order": "none"}, "notes_on_the_results": {"notes": ["The zone's boundary is listed only where a wave doubles the cell. The softest mode there has 37% of its kinetic energy on N, 29% on Cd, 20% on C and 12% on O, and moves the atoms mostly along c.", "A mode at Γ or on the zone's boundary is too soft, beside the calculation's noise, to be sure of its frequency or that it's real, so the displacements are unsettled and may be far off, and the sums at 50 to 200 K are less sure than the rest.", "The remaining notes are on the crystal's structure and ground state.", "Its volume ends 8% smaller and its cell's c ends 10% shorter than in the measured structure from which it began."]}, "run_times": {"this_property": ["r²SCAN+rVV10 single point, 368 runs: from 11 s (54 atoms, 24 k-points) to 71 s (108 atoms, 12 k-points) on 16 vCPUs, summing to 3.3 h.", "r²SCAN DFPT permittivity and Born charges with their ground state (54 atoms, 3×3×3 k-mesh, further k-points of its own for the field's response): 35 s on 16 vCPUs (Intel Xeon).", "phonopy, phonon spectrum and thermal properties from given force constants (54 atoms): 31 s on 4 vCPUs (AMD EPYC).", "phonopy, phonon density of states from given force constants (54 atoms): 13 s on 4 vCPUs (AMD EPYC).", "phonopy, phonon dispersion from given force constants (54 atoms): 3 s on 4 vCPUs (AMD EPYC).", "Together these used 53 vCPU-hours."]}}